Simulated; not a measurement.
{"formula": "La3Cu2In", "space_group": "P4/mmm", "property": "plasma frequency and Fermi velocity", "method": {"name": "r²SCAN", "program": "The DFT code and BoltzTraP2 26.3.1", "known_error": "In our tests on 28 metals, its plasma frequencies missed the measured ones by 13% in the median and were mostly too high, most of all in the magnets Fe and FeSn, at 1.7 and 2.6 times the measured."}, "notes": ["BoltzTraP2 interpolated the bands from 140 irreducible k-points. The sums over the Fermi surface are at 300 K, without spin–orbit coupling. The plasma frequency is Drude's, unscreened. All electrons are taken to have one mean free path λ, which isn't calculated. Correlations that make electrons heavier are left out.", "These are the figures of the magnetic order that is given, and can change much with that order."], "caution": "The crystal's structure or ground state is in some doubt; see the notes after the results.", "values": {"plasma_frequency_eV": 4.0, "rms_fermi_velocity_1e5_m_per_s": 4.53, "resistivity_times_mean_free_path_1e-16_ohm_m2": 15.6, "lowest_plasma_frequency_eV": 3.97, "highest_plasma_frequency_eV": 4.06, "resistivity_times_mean_free_path_along_best_axis_1e-16_ohm_m2": 14.9, "resistivity_times_mean_free_path_along_worst_axis_1e-16_ohm_m2": 17.1, "spin_polarisation_of_current_percent": -12}, "structure": {"cell": {"a": 3.681, "c": 11.684}, "sites": [["La", "1a", 0, 0, 0], ["La", "2g", 0, 0, 0.3086], ["Cu", "2h", 0.5, 0.5, 0.151], ["In", "1d", 0.5, 0.5, 0.5]], "relaxed_in": "r²SCAN", "starting_structure": "a calculated one from the Alexandria database"}, "ground_state": {"method": "r²SCAN", "program": "dft", "energy_above_hull_meV_per_atom": 68, "magnetic_order": "ferromagnetic", "kind_of_order_is_decided_in_this_method": false}, "notes_on_the_results": {"notes": ["The plasma frequency is 3.97 eV in the ab plane and 4.06 along c, with a root mean square of 4.00.", "The resistivity times λ is 14.9 × 10⁻¹⁶ Ω m² in the ab plane and 17.1 along c, with a harmonic mean of 15.6.", "The mean plasma frequency is 2.65 eV for the majority spin and 2.99 eV for the minority spin, which add in squares. In these sums the two spins have 0.46 and 0.33 states per eV and atom, with root-mean-square velocities of 3.92 and 5.27 × 10⁵ m/s. With one relaxation time, the current's spin polarisation is 12%, in favour of the minority spin.", "The remaining notes are on the crystal's structure and ground state.", "The magnetic order is undecided, since a rougher run with opposed spins, which are slight within the atomic spheres, ended near or below parallel spins and wasn't followed up. DFT often gives a metal weak moments that the real one lacks, so this one's may not be real."]}, "run_times": {"this_property": ["r²SCAN single point with band energies, 3 runs (6 atoms, 588 k-points, spin-polarised): from 13 s (bands at 140 k-points) to 25 s (bands at 320 k-points) on 16 vCPUs (AMD EPYC), summing to 54 s.", "BoltzTraP2, band interpolation and Boltzmann transport, 2 runs (6 atoms, 12 bands): 11 s (60 irreducible k-points) and 14 s (140 irreducible k-points) on 4 vCPUs (AMD EPYC).", "Together these used 16 vCPU-minutes."]}}